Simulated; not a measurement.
{"formula": "SrCa11", "space_group": "P6/mmm", "property": "magnetic moments under pressure", "method": {"name": "r²SCAN, from cells of slightly less and more volume with the shape and atoms relaxed, at 0 K", "program": "dft", "known_error": "In our tests of r²SCAN on three strongly magnetic metals, the net moment's fall with pressure was within 12% of the measured one in two of them, but three times too small in YFe₂, and in 29 crystals whose d ln m/d ln V was 1 or more, another meta-GGA found no magnetic order in half, and typically differed by a factor of two in the rest."}, "caution": "Some of these results are doubtful; see the notes after them.", "structure": {"cell": {"a": 12.675, "c": 3.846}, "sites": [["Sr", "1a", 0, 0, 0], ["Ca", "2c", "1/3", "2/3", 0], ["Ca", "3f", 0.5, 0, 0], ["Ca", "6m", 0.1755, 0.351, 0.5]], "relaxed_in": "r²SCAN", "starting_structure": "a calculated one from the Alexandria database"}, "values": {"log_moment_slope_with_log_volume": -0.68, "hydrostatic_bulk_modulus_GPa": 16.4}, "ground_state": {"method": "r²SCAN", "program": "dft", "energy_above_hull_meV_per_atom": 31, "magnetic_order": "ferromagnetic", "kind_of_order_is_decided_in_this_method": false}, "notes_on_the_results": {"notes": ["With 2% less and more volume (steps of 0.02 in ln V), and the shape and atoms relaxed, in the same magnetic order, the pressure changes by +0.34 and −0.32 GPa, which is a bulk modulus of 16.4 GPa. Each 1% of volume changes a by 0.31% and c by 0.39%.", "The integral of the spin density's size, which is 0.43 μB per atom, changes by +1.32% when squeezed and by −1.41% when stretched, so d ln m/d ln V is −0.68. The net moment changes by +0.036 and −0.037 μB per formula unit.", "Its elastic constants didn't settle whether the structure is mechanically stable, and these results are for it with its symmetry kept.", "The remaining notes are on the crystal's structure and ground state.", "Another structure of this formula, one built by analogy with a form of SrCa₂Pb₉, in space group P4/mmm, lies 25 meV per atom below the crystal.", "DFT often gives a metal weak moments that the real one lacks, so this one's may not be real."]}, "run_times": {"this_property": ["r²SCAN relaxation in a fixed cell, 5 runs (12 atoms, 208 k-points, spin-polarised): from 19 s (1 step) to 69 s (3 steps) on 16 vCPUs, summing to 3.5 min."]}}